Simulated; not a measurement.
{"formula": "CsB3O5", "space_group": "P2_12_12_1", "property": "the gap in a hybrid that is tuned to an exact condition in this crystal", "method": {"name": "an optimally tuned hybrid, starting from the crystal as relaxed in r²SCAN", "program": "Our DFT code; Quantum ESPRESSO 7.5 and the patched development version 8.0dev_s227 for the tuning; Wannier90 4.0.3", "run_in": "an optimally tuned hybrid with spin–orbit coupling", "in_general": "It is a PBE-based variant of Wing et al.'s hybrid (arXiv:2012.03278). Exact exchange has a share 1/ε∞ at long range. At short range it is tuned until removing an electron from a valence Wannier function costs its level's depth. Elements beyond Ni bring spin–orbit coupling. On 16 simple solids' measured cells, ours missed measured gaps by 0.13 eV on average, 0.4 at worst, allowing for omitted zero-point motion. Quantum ESPRESSO gives the energies, Wannier90 the function, pydefect the images' term and our DFT code the bands. Our own scripts find the share and the function's level and spread, and take spin–orbit coupling and off-mesh edges from a simpler hybrid.", "caveats": ["With r²SCAN's permittivity in place of a hybrid's, this version's gaps lay 0.1 eV under the published method's on average in 16 solids, and 0.3 eV under at most."]}, "notes": ["The crystal as relaxed in r²SCAN was calculated, with no atom moved, in a hybrid based on PBE whose share of exact exchange changes smoothly with the distance between electrons, from one value to another, and is half-way at 1.3 Å. That distance, set by a range parameter of 0.2 per bohr, is held fixed. Quantum ESPRESSO and Wannier90 tuned the share, and our DFT code gave the bands.", "This is the gap of a rigid lattice. Zero-point motion narrows MgO's by 0.5 eV and LiF's by 1.2 (Miglio et al., arXiv:2011.12765; Engel et al., arXiv:2205.04265)."], "structure": {"cell": {"a": 6.047, "b": 8.48, "c": 9.599}, "sites": [["Cs", "4a", 0.0072, 0.2359, 0.1326], ["B", "4a", 0.0306, 0.9255, 0.8038], ["B", "4a", 0.071, 0.1472, 0.6445], ["B", "4a", 0.2364, 0.6275, 0.033], ["O", "4a", 0.0447, 0.7697, 0.7745], ["O", "4a", 0.0891, 0.5619, 0.944], ["O", "4a", 0.1277, 0.4804, 0.6026], ["O", "4a", 0.1682, 0.03, 0.7387], ["O", "4a", 0.2502, 0.2159, 0.5608]], "relaxed_in": "r²SCAN", "starting_structure": "a measured one from the Crystallography Open Database"}, "values": {"band_gap_by_the_optimally_tuned_hybrid_in_eV": 9.33, "excess_of_the_least_direct_gap_over_the_band_gap_by_the_optimally_tuned_hybrid_in_eV": 0.05, "tuned_share_of_exact_exchange_at_short_range_in_%": 36.9, "spread_of_the_Wannier_function_that_it's_tuned_on_in_Å²": 0.86}, "notes_on_the_results": {"notes": ["At long range the share is 41.0%, the inverse of the electronic permittivity, which by perturbation theory in r²SCAN is 2.44, the mean of the principal values 2.38, 2.42 and 2.52.", "The share at short range was tuned on a Wannier function of the topmost isolated valence bands (18 per formula unit). Of the functions nearest to O, which make up 99% of the levels near the valence top, it had the highest mean level in a first trial. Its centre is at O, and its spread is 0.86 Å².", "In exact theory, taking an electron out of the highest filled level costs just that level's depth. A solid's bands are too spread out to show whether a hybrid obeys this, so it is asked of the function. In a cell of 72 atoms, with 0.85 eV added for the hole's periodic images, taking the electron out cost 0.04 eV more than the depth at a share of 36%, and 0.14 eV less than the depth at a share of 40%. A straight line through those gives the tuned share, 36.9%. An error of a tenth in the images' term would move that by 1.9 points.", "Band gap in the tuned hybrid, with spin–orbit coupling: 9.33 eV, indirect, from the zone-boundary point k = (0, 0.5, 0) to Γ. The least direct gap is 9.38 eV, at Γ. Without the coupling the band gap is 9.34 eV. Here k is in the reciprocal axes of the conventional cell."]}, "run_times": {"this_calculation": ["Our DFT code, r²SCAN DFPT permittivity and Born charges with their ground state (36 atoms, 24 k-points, further k-points of its own for the field's response): 25 s on 16 vCPUs (AMD EPYC).", "pydefect, image-charge correction: 2 s on 4 vCPUs (Intel Xeon).", "Our DFT code, PBE-based global hybrid single point with band energies (36 atoms, 12 k-points, bands at 7 k-points): 3.9 min on 16 vCPUs (Intel Xeon).", "Our DFT code, range-separated hybrid single point (36 atoms, 12 k-points): 7.9 min on 16 vCPUs (Intel Xeon).", "Our DFT code, r²SCAN+SOC single point with band energies (36 atoms, 12 k-points, with a search for the band edges over many further k-points): 38 s on 16 vCPUs (AMD EPYC).", "Our DFT code, PBE-based global hybrid+SOC single point with band energies (36 atoms, 12 k-points, bands at 1 k-point): 9.1 min on 32 vCPUs (Intel Xeon)."]}}